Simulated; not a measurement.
{"formula": "ScNi4In", "space_group": "F-43m", "property": "optical response and colour of a metal", "method": {"name": "r²SCAN", "program": "dft", "known_error": "In our tests on 21 metals, its reflectance near 633 nm missed the measured one by 4 percentage points in the median, but by 19 to 28 in copper, TiN and AuAl₂, and in an earlier test by 38 in VN."}, "notes": ["The spectrum is that of independent particles, without local fields or spin–orbit coupling. The free electrons' damping isn't calculated, but taken as 0.1 eV. The transitions between bands are smeared by 0.1 eV, and their lifetimes, which would smooth peaks and dips, are left out.", "A reflectance is a flat surface's at normal incidence, and the colour is that of its mirror reflection in daylight. They and ε are means over polarisations. The film is free-standing and has that mean ε, and the sunlight is AM1.5G. The sphere is far smaller than the wavelength, and a value for a range is a mean over photon energy.", "The lowest plasmon is taken as the first energy at which ε₁ rises through zero with an ε₂ under 2, or under 5 if that zero is sharp. The strongest peak of energy loss can lie far higher. Over 8 eV ε₁ often grazes zero, so the plasmon can be many eV wide, and another zero could have counted. Its energy hasn't been tested against measurement."], "structure": {"cell": {"a": 6.834}, "sites": [["Sc", "4a", 0, 0, 0], ["Ni", "16e", 0.6246, 0.6246, 0.6246], ["In", "4c", 0.25, 0.25, 0.25]], "relaxed_in": "r²SCAN", "starting_structure": "a calculated one from the Materials Project"}, "values": {"unscreened_plasma_energy_of_free_electrons_eV": 3.51, "lowest_plasmon_eV": 13.73, "interband_onset_eV": null, "reflectance_percent": {"450 nm": 47, "550 nm": 50, "633 nm": 56, "650 nm": 58}, "permittivity_at_633_nm": {"ε1": -5.0, "ε2": 14}, "interband_ε2": {"0.5 eV": 132, "0.75 eV": 53, "1 eV": 52, "1.25 eV": 40, "1.5 eV": 33, "2 eV": 14, "3 eV": 13, "5 eV": 9.3}, "plasmonic_quality_−ε1/ε2_at_633_nm": 0.35, "colour_CIELAB": {"L*": 77, "a*": 2, "b*": 3, "C*": 4}, "sunlight_absorbed_by_an_opaque_piece_percent": 38, "daylight_through_a_10_nm_film_percent": 30, "absorption_of_a_small_sphere_in_water_um2_per_um3": {"400 to 700 nm": 18, "700 to 1350 nm": 4.1}, "mean_interband_ε2_from_800_to_2500_nm": 53}, "ground_state": {"method": "r²SCAN", "program": "dft", "energy_above_hull_meV_per_atom": 0, "magnetic_order": "none"}, "notes_on_the_results": {"notes": ["The mean ε₁ first rises through zero at 0.28 eV, but with an ε₂ of 122 that is too damped to count as a plasmon. The lowest zero that is sharp, or has little loss, is the plasmon at 13.73 eV.", "Up to 8 eV, the mean ε₂ of the transitions between bands has local peaks of 156 at 0.4 eV and 15 at 4.0 eV. It is already over 1 at 0.3 eV, the lowest energy that is looked at, so no onset is given. A clear window, in which it stays under 1 just above the plasmon, is looked for only where the plasmon lies under 5 eV.", "Between 0.5 and 5 eV, a small sphere of it in water absorbs with its most prominent peak at 3.44 eV, where its cross-section for each volume is 34 μm² per μm³ and ε is −0.51 + 9.8i. By 5 eV that cross-section has risen further, to 57. The sphere's plasmon needs ε₁ near −3.5 and a small ε₂."]}, "run_times": {"this_property": ["r²SCAN single point with independent-particle optics (6 atoms, 9×9×9 k-mesh, 100 bands, k·p interpolation between the k-points): 42 s on 4 vCPUs (AMD EPYC)."]}}